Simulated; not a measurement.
{"property": "core-level binding energies and their shifts (XPS)", "surface": "bare Si₀.₅Ge₀.₅(100), with buckled dimers (p(2×2))", "species": "SiH3(NSi2H6) (trisilylamine), after a reaction on the surface. It is split into SiH3 (bonded to the surface's Ge) and H6NSi2 (bonded to the surface's Si). Within the adsorbate 1 Si–N bond opened.", "structure_from": "r²SCAN+rVV10 in our DFT code relaxed it, after a search with a learned potential. That search was for the whole adsorbate and met this product on the way, so other products may lie lower, and the barrier to it wasn't calculated. In that functional it lies at -2.08 eV from the clean slab and the free adsorbate.", "series": ["Core levels of the products of the adsorption of the monoaminosilanes on bare Si₀.₅Ge₀.₅(100), with buckled dimers (p(2×2)), changing the amino group", "Core levels of the products of the adsorption of SiH3(NSi2H6) on the bare (100) faces of group IV, changing the crystal", "Core levels of the products of the adsorption of SiH3(NSi2H6) on Si₀.₅Ge₀.₅(100), changing how the surface is ended"], "slab": "The slab was cut from the bulk crystal, with 7 atomic layers and an H-capped back. The lowest 2 layers and their H are held. Here its cell has 31 Si, 28 Ge, 25 H and N in all, on 1.22 nm², which makes 0.82 of the added species per nm². The alloy is one random arrangement, with each layer half Ge and every dimer Si–Ge, whereas Ge gathers at a real face.", "definition": "A binding energy is the energy that takes one electron out of that atom's core shell, with the other electrons relaxed and the nuclei held, as in the main line of an X-ray photoelectron spectrum (XPS). It counts from the clean face's vacuum level, with the substrate's own lines held where they are on the clean face, as spectra are aligned in practice. A measured spectrum counts from the sample's Fermi level, and so lies several eV lower, so it's the distances between the lines here, the substrate's included, that compare with one. A shift is this line less the other, so that a positive one is a higher binding energy. Its initial-state part is the change in the depth of the shell's Kohn–Sham level without a hole, and its final-state part is the rest, which is negative where the hole is better screened. Satellites, multiplets and vibrations are left out.", "method": "Plane-wave PAW DFT in VASP 6.6.1, in r²SCAN, HSE06 and PBEsol, all on that one structure, with a cutoff of 450 eV, real-space projectors, Gaussian smearing of 0.05 eV, a shifted 2×2 mesh, and the Coulomb kernel cut off across the vacuum. The PAW files are Si_GW, Ge_d, H and N_GW. Each energy is the difference of two self-consistent total energies, with and without the hole (ΔSCF). The hole is spherical and has no spin, and the rest of the core is frozen. The runs have no spin. The electron leaves the slab. Our own classical correction turns the thin slab, with a hole in every cell, into a thick solid with one hole. It treats the hole as a charge in a layered dielectric (after Komsa and Pasquarello, Phys. Rev. Lett. 110, 095505, 2013), whose permittivity is the slab's own answer to a field in r²SCAN. With a hole the bands' fillings are held, with few or no empty bands, so VASP's warnings of too few bands and of their order are expected. The energy is minimised until a step gains under 3 meV, or for at most 16 steps (twice, if those still gain over 30), in PBEsol from the ground state's orbitals, and then in each other functional from the last one's. That aims at the state which grows out of the ground state, though where the hole pulls an empty level down, electrons can drift into it. Ge's 3d shell is in the valence, so a hole in its 3p shell stands in for one in 3d. HSE06 took one point of that mesh, plus r²SCAN's change from there to the whole mesh. Charges are Bader's, from critic2, and count the hole's own. They're only a rough guide to a shift, since a hole makes its atom's basin swell, and the border between two atoms of one element moves easily. So a species' gain of Bader electrons overstates what the hole draws from the slab, most of all where its atom is bonded to the surface. A bond here is a distance within about 0.4 Å of the sum of two covalent radii. For H that is 0.3 Å, so a line's fragment may be named without an H that bridges to the surface.", "scale": "The calculation gives only differences, so each functional is made to match one measured line of each element, which no shift depends on: Si 2p3/2 at 107.1 eV in SiH4 gas (our estimate from the 107.3 eV that Ozaki et al., 2016 give for Si 2p, which we take for the doublet's centre); N 1s at 405.52 eV in NH3 gas (as given by Jana and Herbert, 2023); Ge 3d5/2 at 36.85 eV in GeH4 gas (our estimate from the unresolved doublet's 36.9 eV in Perry and Jolly, 1973, on a later calibration).", "known_errors": "Our lab check was on bare and ended faces of Si, Ge, diamond and SiC, small organic molecules on Si and Ge, and bare III–V faces. r²SCAN missed 31 measured shifts between two lines of one element in one sample by 0.12 eV on average, or 25% of their mean size (HSE06 by 0.12 eV and PBEsol by 0.14 eV), and by 0.6 at most, and had the right sign in 24 of the 25 of 0.2 eV or more. It missed 6 distances between lines of unlike elements by 0.17 eV on average, or 0.06% (HSE06 by 0.16 eV and PBEsol by 0.24 eV), and by 0.3 at most. In a change of those from one species or surface to another it missed by 0.23 eV, or 25% of the changes' mean size. That met our own marks. It had no case like this one, with such a species on this sort of substrate, so these values' errors may be larger. On the molecules by which we chose the PAW files, r²SCAN's shifts differed on average from those of all-electron PySCF, whose whole core relaxes, by 0.18 eV for Si (7%; 6 molecules; 0.11 eV in the final-state part alone), 0.04 eV for N (1%; 8 molecules; 0.02 eV in the final-state part alone) and 0.04 eV for Ge (1%; 5 molecules; 0.10 eV in the final-state part alone). In tests on a few insulators and semiconductors, a line moved by 0.03 eV on average and 0.16 at most with the holes twice as far apart, at the same coverage (21 holes, in PBEsol); by 0.03 eV on average and 0.10 at most with a thicker slab (9 holes, in PBEsol); by 0.01 eV on average and 0.08 at most with a finer k-mesh (15 holes, in PBEsol); by 0.03 eV on average and 0.13 at most with a cutoff of 600 eV and exact projectors (9 holes, in r²SCAN). Between our thin slabs of one compound, the distance of the substrate's own lines from each other varies by up to about 0.4 eV (0.7 in SrTiO₃). No shift of a surface species from a free molecule was checked against measurements, and such a one also has the error of the face's vacuum level. The lines are for this coverage, and include the field of the species in the other cells. In three PBEsol tests outside metals, a quarter of the coverage moved a line by 0.14 to 0.37 eV, or 14 to 27% of the species' change to the vacuum level. A line also depends on its structure: bonds 0.02 Å shorter moved one molecule's Hf 4f by 0.22 eV.", "substrate": {"about": "Its own lines are of a hole on one atom near the clean slab's middle, which is only 4 Å under its outermost atoms, moved by their initial-state shifts to the mean of that element's atoms there.", "binding_energy_eV": {"Si 2p3/2": {"r²SCAN": 104.21, "HSE06": 104.23, "PBEsol": 104.29}, "Ge 3d5/2": {"r²SCAN": 33.92, "HSE06": 33.94, "PBEsol": 33.93}}, "standard_deviation_of_those_atoms'_levels_in_r²SCAN_eV": {"Si": 0.13, "Ge": 0.08}, "electronic_permittivity_in_the_slab's_middle_in_r²SCAN": 13.5, "change_of_the_vacuum_level_from_the_clean_face's_in_r²SCAN_eV": -0.2}, "lines": [{"line": "Si 2p3/2", "atom": "Si1", "which_is": "Si in SiH3, bonded to 3 H, and to Ge of the surface", "atoms_like_it_with_itself": 1, "bond_lengths_ang": {"H": [1.48, 1.49, 1.49], "surface Ge": [2.38]}, "height_over_the_clean_face's_outermost_heavy_atom_ang": 1.7, "binding_energy_eV": {"r²SCAN": 105.11, "HSE06": 105.1, "PBEsol": 105.04}, "shifts": [{"from": "the substrate's own line", "eV": {"r²SCAN": 0.9, "HSE06": 0.88, "PBEsol": 0.75}, "initial-state_part_in_r²SCAN_eV": -0.25, "final-state_part_in_r²SCAN_eV": 1.15}, {"from": "free SiH3(NSi2H6)'s Si bonded to 3 H and N", "eV": {"r²SCAN": -2.05, "HSE06": -2.05, "PBEsol": -2.07}, "initial-state_part_in_r²SCAN_eV": 0.2, "final-state_part_in_r²SCAN_eV": -2.25}], "in_r²SCAN": {"bader_charge_without_and_with_the_hole_e": [2.08, 1.07], "species'_gain_of_bader_electrons_with_the_hole": 0.74, "correction_for_the_hole's_images_already_included_eV": 2.67}}, {"line": "N 1s", "atom": "N2", "which_is": "N in H6NSi2, bonded to 2 Si, and to Si of the surface", "atoms_like_it_with_itself": 1, "bond_lengths_ang": {"Si": [1.74, 1.74], "surface Si": [1.75]}, "height_over_the_clean_face's_outermost_heavy_atom_ang": 1.2, "binding_energy_eV": {"r²SCAN": 402.35, "HSE06": 402.34, "PBEsol": 402.42}, "shifts": [{"from": "free SiH3(NSi2H6)'s N bonded to 3 Si", "eV": {"r²SCAN": -1.51, "HSE06": -1.54, "PBEsol": -1.58}, "initial-state_part_in_r²SCAN_eV": 0.48, "final-state_part_in_r²SCAN_eV": -1.99}], "in_r²SCAN": {"bader_charge_without_and_with_the_hole_e": [-2.31, -1.75], "species'_gain_of_bader_electrons_with_the_hole": 0.18, "correction_for_the_hole's_images_already_included_eV": 2.65}}, {"line": "Si 2p3/2", "atom": "Si3", "which_is": "Si in H6NSi2, bonded to 3 H and N", "atoms_like_it_with_itself": 2, "bond_lengths_ang": {"H": [1.48, 1.48, 1.49], "N": [1.74]}, "height_over_the_clean_face's_outermost_heavy_atom_ang": 1.8, "binding_energy_eV": {"r²SCAN": 105.69, "HSE06": 105.67, "PBEsol": 105.57}, "shifts": [{"from": "the substrate's own line", "eV": {"r²SCAN": 1.48, "HSE06": 1.44, "PBEsol": 1.28}, "initial-state_part_in_r²SCAN_eV": -0.17, "final-state_part_in_r²SCAN_eV": 1.65}, {"from": "free SiH3(NSi2H6)'s Si bonded to 3 H and N", "eV": {"r²SCAN": -1.47, "HSE06": -1.49, "PBEsol": -1.53}, "initial-state_part_in_r²SCAN_eV": 0.28, "final-state_part_in_r²SCAN_eV": -1.75}], "in_r²SCAN": {"bader_charge_without_and_with_the_hole_e": [2.72, 2.09], "species'_gain_of_bader_electrons_with_the_hole": 0.16, "range_of_the_like_atoms'_initial-state_shifts_from_this_one_eV": [0.0, 0.07], "correction_for_the_hole's_images_already_included_eV": 2.74}}, {"line": "Si 2p3/2", "atom": "Si4", "which_is": "surface Si bonded to Si and 2 Ge, and to N of the species", "atoms_like_it_with_itself": 1, "bond_lengths_ang": {"Si": [2.36], "Ge": [2.42, 2.47], "species N": [1.75]}, "height_over_the_clean_face's_outermost_heavy_atom_ang": -0.4, "binding_energy_eV": {"r²SCAN": 104.82, "HSE06": 104.84, "PBEsol": 104.83}, "shifts": [{"from": "the substrate's own line", "eV": {"r²SCAN": 0.61, "HSE06": 0.62, "PBEsol": 0.54}, "initial-state_part_in_r²SCAN_eV": 0.35, "final-state_part_in_r²SCAN_eV": 0.26}], "in_r²SCAN": {"bader_charge_without_and_with_the_hole_e": [0.99, 0.13], "correction_for_the_hole's_images_already_included_eV": 2.4}}, {"line": "Ge 3d5/2", "atom": "Ge5", "which_is": "surface Ge bonded to 2 Si and Ge, and to Si of the species", "atoms_like_it_with_itself": 1, "bond_lengths_ang": {"Si": [2.42, 2.47], "Ge": [2.46], "species Si": [2.38]}, "height_over_the_clean_face's_outermost_heavy_atom_ang": -0.4, "binding_energy_eV": {"r²SCAN": 33.99, "HSE06": 34.04, "PBEsol": 34.0}, "shifts": [{"from": "the substrate's own line", "eV": {"r²SCAN": 0.08, "HSE06": 0.11, "PBEsol": 0.08}, "initial-state_part_in_r²SCAN_eV": -0.01, "final-state_part_in_r²SCAN_eV": 0.09}], "in_r²SCAN": {"bader_charge_without_and_with_the_hole_e": [-0.3, -0.95], "correction_for_the_hole's_images_already_included_eV": 2.4}}], "agreement_of_the_functionals": {"shifts_whose_sign_they_agree_on": 6, "shifts_whose_sign_they_disagree_on": 0, "other_shifts_within_0.1_eV_of_zero_in_one_or_more": 1, "their_mean_span": "0.09 eV, or 7% of the shifts' mean size"}, "clean_face's_top_atoms'_binding_energies_in_r²SCAN_eV": ["Ge bonded to Si and 2 Ge, 0.0 Å deep: 33.40", "Si bonded to 3 Ge, 0.9 Å deep: 104.36", "Ge bonded to 2 Si and Ge, 0.0 Å deep: 33.38", "Ge bonded to 3 Si, 0.1 Å deep: 33.32", "Si bonded to Si and 2 Ge, 0.9 Å deep: 104.31", "Si bonded to 2 Si and Ge, 0.9 Å deep: 104.28", "Ge bonded to Si and 3 Ge, 1.5 Å deep: 33.81", "Si bonded to Si and 3 Ge, 1.6 Å deep: 104.17"], "structure": {"about": "In Å, with z along the outward normal. The atoms with lines are numbered, and the rest of the species and the slab's nearest atoms follow.", "cell_ang": [[11.067, 0.0, 0.0], [0.0, 11.067, 0.0], [0.0, 0.0, 24.0]], "atoms": ["Si1 0.00 0.00 0.00", "N2 3.09 -2.89 -0.47", "Si3 3.11 -4.53 0.12", "Si4 2.71 -2.41 -2.10", "Ge5 0.91 -0.70 -2.08", "H 0.81 1.09 0.60", "H -0.06 -1.15 0.95", "H -1.38 0.49 -0.24", "Si 3.58 -1.69 0.70", "H 1.92 -4.83 0.95", "H 3.18 -5.48 -1.02", "H 4.32 -4.69 0.97", "H 2.93 -2.00 2.00", "H 5.05 -1.68 0.89", "H 3.13 -0.36 0.22", "Si 1.70 -4.12 -3.38", "Ge 4.53 -1.30 -3.24", "Si -0.89 -1.51 -3.48", "Ge 1.81 1.25 -3.29", "Si 4.69 -6.96 -3.38", "Ge 5.57 0.46 -1.74", "Ge 0.03 -5.03 -1.79", "Ge 6.34 -6.04 -1.77", "Si 0.47 -2.83 -4.91", "Si 3.19 -5.55 -4.59"]}, "run_times": ["the ground state of a slab in VASP, in PBEsol and then r²SCAN, with its answer to a field (85 atoms): 874 s on 16 vCPUs (AMD EPYC).", "the ground state of a slab in VASP, in PBEsol and then r²SCAN and then HSE06 (85 atoms): 1,302 s on 16 vCPUs (AMD EPYC).", "a core hole of a slab in VASP, in PBEsol and then r²SCAN, 5 runs (85 atoms): 373 to 577 s each on 16 vCPUs (AMD EPYC, Intel Xeon).", "a core hole of a slab in VASP, in PBEsol and then r²SCAN and then HSE06, 5 runs (85 atoms): 731 to 1,055 s each on 16 vCPUs (AMD EPYC, Intel Xeon)."]}